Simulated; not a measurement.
{"formula": "MgIn4Bi2", "space_group": "Cmmm", "property": "band gap", "method": {"name": "HSE06, without phonons or spin–orbit coupling, but for the values that name the coupling", "program": "dft", "known_error": "In our tests HSE06 closed several narrow gaps, of up to 0.3 eV, and an optical one of 0.75 eV. A zero can also be false where the real crystal has a lower symmetry."}, "structure": {"cell": {"a": 8.726, "b": 10.257, "c": 4.383}, "sites": [["Mg", "2a", 0, 0, 0], ["In", "4e", 0.25, 0.25, 0], ["In", "4j", 0, 0.2693, 0.5], ["Bi", "4h", 0.2499, 0, 0.5]], "relaxed_in": "r²SCAN+rVV10", "starting_structure": "a calculated one from the Alexandria database"}, "values": {"band_gap_eV": 0.0, "band_gap_with_spin_orbit_eV": 0.0}, "ground_state": {"method": "r²SCAN+rVV10", "program": "dft", "energy_above_hull_meV_per_atom": 85, "band_gap_eV": 0.0, "band_gap_with_spin_orbit_eV": 0.0, "magnetic_order": "none"}, "notes_on_the_results": {"notes": ["When HSE06 is made self-consistent with spin–orbit coupling, there is still no gap."]}, "run_times": {"this_property": ["HSE06 single point with band energies (7 atoms, 90 k-points, bands at 8 k-points): 18 s on 16 vCPUs (AMD EPYC).", "r²SCAN+SOC single point with band energies (7 atoms, 128 k-points, with a search for the band edges over many further k-points): 13 s on 16 vCPUs (AMD EPYC).", "HSE06+SOC single point with band energies (7 atoms, 90 k-points, bands at 5 k-points): 2.7 min on 16 vCPUs (AMD EPYC).", "r²SCAN single point, 2 runs (7 atoms): 6 s (54 k-points) and 15 s (432 k-points) on 4 vCPUs (AMD EPYC).", "r²SCAN single point with band energies (7 atoms, 252 k-points, bands at 185 k-points): 9 s on 16 vCPUs (AMD EPYC).", "Together these used 55 vCPU-minutes."]}}